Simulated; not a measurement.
{"conductor": "AuAl2 (fluorite)", "space_group": "Fm-3m (225)", "shape": "a free-standing (111) film with both faces ending in Al that, as cut, lies 0.87 Å above the next layer, of Au", "atoms_in_the_bare_cut's_repeat": "Al2Au", "nominal_thickness_nm_at_r²SCAN's_lattice": 0.35, "series": ["The (111) films of AuAl2 (fluorite) with both faces ending in Al that, as cut, lies 0.87 Å above the next layer, of Au"], "about": "The ballistic conductance counts the channels that are open along the current, with the atoms at rest. It's the most that this perfect periodic structure could pass, with ideal contacts, and isn't a resistivity: a real line conducts far less once it's longer than a mean free path, and roughness can scatter its surface's states most.", "method": "Plane-wave PAW DFT in VASP, in r²SCAN, PBEsol, RPBE and PBEsol+SOC, at 450 eV, with the datasets Al and Au, about 15 Å of vacuum and no dipole correction. The structure is r²SCAN's, and in PBEsol and RPBE it's scaled evenly to that method's own bulk volume, without being relaxed again. PBEsol+SOC adds spin–orbit coupling to PBEsol's converged potential, without further self-consistency. The self-consistent run, which gives the work function, has a Gaussian smearing of 0.06 eV, and k-points that span 60 Å or more. In its fixed potential we took the bands and their slopes at 520 k-points in r²SCAN, on a mesh that is 4 times as fine near the Fermi level. Our own script then continued each level linearly across its cell of that mesh, found the chemical potential at 300 K, and averaged the number of open channels over the electrons' energies. The bulk's values are calculated likewise, along the same direction. The nominal thickness is that of a layer that holds the conductor's atoms at the bulk's mean volume for an atom. The excess energy is at 0 K, over as much of the bulk crystal as its atoms make. 1 fΩ m² is 10⁻¹⁵ Ω m², and one quantum is 77.5 µS.", "structure_found_by": "It's a flat cut through the crystal. It keeps r²SCAN's bulk lattice along its plane, in the shortest repeat. PBEsol relaxed all its atoms, both as cut and from a shaken start with no symmetry. The shaken one ended no lower, to within 4 meV, so r²SCAN then relaxed the other. Longer repeats and other packings weren't searched, so it needn't be the lowest form, and a real film might reconstruct or break up. r²SCAN's relaxation has 0.1 eV of smearing, and k-points that span 40 Å or more. With those it also tried a start with parallel moments and one with mixed signs. No moment of 0.1 μB stayed that lowers the cell by 3 meV, so the final runs start with no spin.", "tests": "Our sums gave free electrons' exact conductance within 1% in one, two and three dimensions, but they can miscount at a node or a small gap, usually upwards, unless the mesh there is very fine. Several metals' bulk conductances are within about 1% of those that a second code, our DFT code, gave by another method, and CoSi's and CuAl2's within 3%. A finer mesh moved most tested bulks' by at most about 1%. In seven films, of Cu, Ru, Mo, NiAl, MoP, CoSi and NbAs, a cutoff of 600 eV, 5 Å more vacuum, denser k-points or a finer mesh for the bands moved r²SCAN's conductance by at most 1.1%, its excess energy by 0.4% and its work function by 0.03 eV (0.7%). ", "lab_check": "The conductance hasn't been checked against measurements. The work functions missed our check, on 24 clean faces of ten elements, in films of 1.5 nm or more, against Derry, Kern and Worth's recommended values (as arXiv:1902.07811 quotes them). On average r²SCAN's were 0.28 eV (5.9%) off, PBEsol's 0.20 eV (4.2%) and RPBE's 0.41 eV (8.7%), mostly too low, where our mark was 5%. Their changes between faces were 38 to 43% off, against a mark of 35%, though about 89% had the right sign.", "results": {"r²SCAN": {"ballistic_conductance_along": {"[10-1]": {"in_quanta_of_2e2_over_h_per_nm_of_width": 4.61, "per_area_of_the_cross_section_per_fOhm_m2": 1.03, "the_bulk's_per_fOhm_m2": 0.712, "over_the_bulk's": 1.45, "quanta_with_the_chemical_potential_shifted_by_eV": {"-0.2": 4.63, "-0.1": 4.62, "+0.1": 4.53, "+0.2": 4.05}, "conductivity_over_the_bulk's_if_all_states_had_one_lifetime": 1.35}, "[1-21]": {"in_quanta_of_2e2_over_h_per_nm_of_width": 4.43, "per_area_of_the_cross_section_per_fOhm_m2": 0.991, "the_bulk's_per_fOhm_m2": 0.74, "over_the_bulk's": 1.34, "quanta_with_the_chemical_potential_shifted_by_eV": {"-0.2": 4.5, "-0.1": 4.48, "+0.1": 4.3, "+0.2": 3.79}, "conductivity_over_the_bulk's_if_all_states_had_one_lifetime": 1.35}}, "density_of_states_at_the_chemical_potential_per_eV_and_atom_of_the_conductor": 0.383, "the_bulk's_density_of_states": 0.292, "work_function_eV": 4.2, "excess_energy_eV_per_atom": 0.627, "excess_energy_per_nominal_surface_J_m2": 0.97}, "PBEsol": {"lengths_scaled_by": 0.9993, "ballistic_conductance_along": {"[10-1]": {"in_quanta_of_2e2_over_h_per_nm_of_width": 4.64, "per_area_of_the_cross_section_per_fOhm_m2": 1.04, "the_bulk's_per_fOhm_m2": 0.717, "over_the_bulk's": 1.45, "quanta_with_the_chemical_potential_shifted_by_eV": {"-0.2": 4.66, "-0.1": 4.66, "+0.1": 4.53, "+0.2": 4.03}, "conductivity_over_the_bulk's_if_all_states_had_one_lifetime": 1.33}, "[1-21]": {"in_quanta_of_2e2_over_h_per_nm_of_width": 4.48, "per_area_of_the_cross_section_per_fOhm_m2": 1.0, "the_bulk's_per_fOhm_m2": 0.746, "over_the_bulk's": 1.34, "quanta_with_the_chemical_potential_shifted_by_eV": {"-0.2": 4.55, "-0.1": 4.53, "+0.1": 4.32, "+0.2": 3.78}, "conductivity_over_the_bulk's_if_all_states_had_one_lifetime": 1.33}}, "density_of_states_at_the_chemical_potential_per_eV_and_atom_of_the_conductor": 0.405, "the_bulk's_density_of_states": 0.302, "work_function_eV": 4.21, "excess_energy_eV_per_atom": 0.652, "excess_energy_per_nominal_surface_J_m2": 1.01}, "RPBE": {"lengths_scaled_by": 1.015, "ballistic_conductance_along": {"[10-1]": {"in_quanta_of_2e2_over_h_per_nm_of_width": 4.52, "per_area_of_the_cross_section_per_fOhm_m2": 0.995, "the_bulk's_per_fOhm_m2": 0.698, "over_the_bulk's": 1.43, "quanta_with_the_chemical_potential_shifted_by_eV": {"-0.2": 4.54, "-0.1": 4.55, "+0.1": 4.38, "+0.2": 3.95}, "conductivity_over_the_bulk's_if_all_states_had_one_lifetime": 1.31}, "[1-21]": {"in_quanta_of_2e2_over_h_per_nm_of_width": 4.38, "per_area_of_the_cross_section_per_fOhm_m2": 0.965, "the_bulk's_per_fOhm_m2": 0.728, "over_the_bulk's": 1.33, "quanta_with_the_chemical_potential_shifted_by_eV": {"-0.2": 4.44, "-0.1": 4.44, "+0.1": 4.2, "+0.2": 3.72}, "conductivity_over_the_bulk's_if_all_states_had_one_lifetime": 1.31}}, "density_of_states_at_the_chemical_potential_per_eV_and_atom_of_the_conductor": 0.398, "the_bulk's_density_of_states": 0.309, "work_function_eV": 4.03, "excess_energy_eV_per_atom": 0.488, "excess_energy_per_nominal_surface_J_m2": 0.73}, "PBEsol+SOC": {"lengths_scaled_by": 0.9993, "ballistic_conductance_along": {"[10-1]": {"in_quanta_of_2e2_over_h_per_nm_of_width": 4.59, "per_area_of_the_cross_section_per_fOhm_m2": 1.03, "the_bulk's_per_fOhm_m2": 0.666, "over_the_bulk's": 1.54, "quanta_with_the_chemical_potential_shifted_by_eV": {"-0.2": 4.61, "-0.1": 4.61, "+0.1": 4.51, "+0.2": 4.01}, "conductivity_over_the_bulk's_if_all_states_had_one_lifetime": 1.51}, "[1-21]": {"in_quanta_of_2e2_over_h_per_nm_of_width": 4.42, "per_area_of_the_cross_section_per_fOhm_m2": 0.989, "the_bulk's_per_fOhm_m2": 0.691, "over_the_bulk's": 1.43, "quanta_with_the_chemical_potential_shifted_by_eV": {"-0.2": 4.49, "-0.1": 4.47, "+0.1": 4.29, "+0.2": 3.74}, "conductivity_over_the_bulk's_if_all_states_had_one_lifetime": 1.51}}, "density_of_states_at_the_chemical_potential_per_eV_and_atom_of_the_conductor": 0.406, "the_bulk's_density_of_states": 0.302}}, "agreement_on_the_conductance_per_area": {"[10-1]": {"range_across_methods_as_percent_of_their_mean": 4, "it_is": "above the bulk's in every method"}, "[1-21]": {"range_across_methods_as_percent_of_their_mean": 4, "it_is": "above the bulk's in every method"}}, "inside_the_film": {"about": "In r²SCAN. The shares of the conductance along [10-1] weigh each state by its projections on the atoms' spheres, which favour d orbitals.", "layers": 3, "spacings_of_the_top_layers_in_the_bulk_and_here_A": [[0.867, 0.567], [0.867, 0.567]], "percent_of_the_conductance_by_layer_from_the_top": [["Al", 21.9], ["Au", 56.2], ["Al", 21.9]]}, "structure_in_r²SCAN": {"repeat_A": [[4.2457, 0.0, 0.0], [2.1228, 3.6769, 0.0]], "currents'_directions": {"[10-1]": [1.0, 0.0, 0.0], "[1-21]": [0.0, -1.0, 0.0]}, "atoms_A": [["Al", 4.246, 2.451, 7.783], ["Au", 2.123, 1.226, 8.35], ["Al", 0.0, 0.0, 8.917]]}, "run_times": ["r²SCAN relaxation of a bulk crystal, in VASP, 2 runs (3 atoms): 28 to 55 s each on 16 vCPUs (AMD EPYC, Intel Xeon).", "r²SCAN bands of a bulk crystal, in VASP (3 atoms): 250 s on 32 vCPUs (AMD EPYC).", "PBEsol relaxation of a bulk crystal, in VASP, 2 runs (3 atoms): 12 to 22 s each on 16 vCPUs (AMD EPYC, Intel Xeon).", "PBEsol bands of a bulk crystal, in VASP (3 atoms): 193 s on 32 vCPUs (AMD EPYC).", "RPBE relaxation of a bulk crystal, in VASP, 2 runs (3 atoms): 10 to 20 s each on 16 vCPUs (Intel Xeon).", "RPBE bands of a bulk crystal, in VASP (3 atoms): 157 s on 32 vCPUs (AMD EPYC).", "PBEsol bands with spin–orbit coupling of a bulk crystal, in VASP (3 atoms): 761 s on 32 vCPUs (Intel Xeon).", "PBEsol relaxation of a film, in VASP, 2 runs (3 atoms): 25 to 79 s each on 16 vCPUs (AMD EPYC, Intel Xeon).", "r²SCAN relaxation of a film, in VASP (3 atoms): 51 s on 16 vCPUs (Intel Xeon).", "r²SCAN single point of a film, in VASP, 2 runs (3 atoms): 110 to 121 s each on 16 vCPUs (AMD EPYC).", "r²SCAN bands of a film, in VASP (3 atoms): 734 s on 16 vCPUs (Intel Xeon).", "r²SCAN single point of a bulk crystal, in VASP (3 atoms): 123 s on 16 vCPUs (AMD EPYC).", "PBEsol bands of a film, in VASP (3 atoms): 345 s on 16 vCPUs (Intel Xeon).", "PBEsol single point of a bulk crystal, in VASP (3 atoms): 47 s on 16 vCPUs (Intel Xeon).", "RPBE bands of a film, in VASP (3 atoms): 211 s on 16 vCPUs (Intel Xeon).", "RPBE single point of a bulk crystal, in VASP (3 atoms): 59 s on 16 vCPUs (AMD EPYC).", "PBEsol bands with spin–orbit coupling of a film, in VASP (3 atoms): 1,130 s on 16 vCPUs (AMD EPYC)."]}